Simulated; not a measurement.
{"formula": "La2GeNbN5", "space_group": "Cmc2_1", "property": "orbital make-up of the electronic states", "method": {"name": "r²SCAN, with Löwdin's projections of the states", "program": "our DFT code", "known_error": "In our tests on 61 crystals, our DFT code and VASP agreed within 0.05 eV on a centre and 1 point on a share nine times in ten, but another choice of orbitals often changes a share by 10 to 60% of itself, and typically moves a centre by 0.1 eV, or by 0.3 for an early metal's d and 0.7 for a metal's p."}, "notes": ["Our DFT code projects the states on free atoms' orbitals, made orthogonal by Löwdin's method, and our own script averages over energy, so counts and shares are approximate.", "A shell's centre is the mean energy of the middle 80% of its filled states, over all its element's atoms, and its marks are the means around their 10% and 90% points. Its count includes its share of the bonds, so a formally empty shell has one too.", "What a shell has below the lowest energy that is counted, as in the 2s bands of N, O and F, is left out, so its count can be short.", "Energies are from the valence-band top, and states are counted down to −12 eV, or −17 for Ge 4s. A shell may have gaps between its marks, so its centre is a mean and needn't be a level. Weight in a distant band can pull a mark far out, and the centre too.", "The shares of the highest filled and the lowest empty state are means over any states that are degenerate with them. Those within 0.3 eV can differ, since a flatter band nearby can outweigh that state.", "The rest of the states lies in shells that aren't named, such as most elements' outer s, or in no orbital, as between the atoms. Most metals' empty p shells aren't projected on, so their neighbours' counts and shares take in part of that weight.", "The d shell of La is wide enough to take in part of the neighbours' states, so its weight in the filled states can be too high.", "The f shell of La is empty in the free atom, so its count is mixed in from other states, and its weight in the filled states depends much on the projection.", "r²SCAN puts the empty f levels of La too low, so their share of the lowest empty states can be too high."], "structure": {"cell": {"a": 3.26, "b": 14.767, "c": 10.364}, "sites": [["La", "4a", 0, 0.1123, 0], ["La", "4a", 0, 0.1254, 0.3846], ["Ge", "4a", 0, 0.4471, 0.2379], ["Nb", "4a", 0, 0.2185, 0.6714], ["N", "4a", 0, 0.0448, 0.6447], ["N", "4a", 0, 0.2873, 0.0415], ["N", "4a", 0, 0.3209, 0.303], ["N", "4a", 0, 0.3438, 0.6887], ["N", "4a", 0, 0.4992, 0.8976]], "relaxed_in": "r²SCAN", "starting_structure": "a calculated one from the Alexandria database"}, "values": {"filled_shells": {"La 5d": {"electrons_per_atom": 1.3, "centre_eV": -2.4, "lower_mark_eV": -4.4, "upper_mark_eV": -0.8}, "La 4f": {"electrons_per_atom": 0.2, "centre_eV": -1.53, "lower_mark_eV": -3.6, "upper_mark_eV": -0.5}, "Ge 4s": {"electrons_per_atom": 0.9, "centre_eV": -9.4, "lower_mark_eV": -15.6, "upper_mark_eV": -4.9}, "Ge 4p": {"electrons_per_atom": 1.2, "centre_eV": -3.9, "lower_mark_eV": -6.1, "upper_mark_eV": -2.0}, "Nb 4d": {"electrons_per_atom": 2.9, "centre_eV": -3.16, "lower_mark_eV": -4.5, "upper_mark_eV": -1.6}, "N 2p": {"electrons_per_atom": 4.0, "centre_eV": -2.18, "lower_mark_eV": -4.5, "upper_mark_eV": -0.6}}, "shares_within_0.3_eV_of_the_valence_band_top_percent": {"N 2p": 86, "La 5d": 4, "La 4f": 3, "Nb 4d": 2, "Ge 4p": 1, "the rest": 5}, "shares_within_0.3_eV_of_the_conduction_band_bottom_percent": {"La 5d": 40, "Nb 4d": 28, "N 2p": 19, "La 4f": 6, "the rest": 6}, "shares_of_the_highest_filled_state_percent": {"N 2p": 90, "La 5d": 2, "Nb 4d": 1, "La 4f": 1, "the rest": 4}, "shares_of_the_lowest_empty_state_percent": {"La 5d": 44, "Nb 4d": 28, "N 2p": 17, "La 4f": 5, "the rest": 6}}, "ground_state": {"method": "r²SCAN", "program": "our DFT code", "energy_above_hull_meV_per_atom": 67, "magnetic_order": "none"}, "notes_on_the_results": {"notes": ["The remaining notes are on the crystal's structure and ground state.", "At its size, the gap in r²SCAN is typically 20 to 40% too narrow, by our tests, and can be under half the real one."]}, "run_times": {"this_property": ["Our DFT code, r²SCAN single point with density of states (18 atoms, 243 k-points, 1,734-point k-mesh for the density of states): 2.0 min on 16 vCPUs (AMD EPYC)."]}}